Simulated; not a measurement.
{"formula": "Mg3Pd3AgZn2", "space_group": "P-62m", "property": "optical response and colour of a metal", "method": {"name": "r²SCAN", "program": "dft", "known_error": "In our tests on 21 metals, its reflectance near 633 nm missed the measured one by 4 percentage points in the median, but by 19 to 28 in copper, TiN and AuAl₂, and in an earlier test by 38 in VN."}, "notes": ["The spectrum is that of independent particles, without local fields or spin–orbit coupling. The free electrons' damping isn't calculated, but taken as 0.1 eV. The transitions between bands are smeared by 0.1 eV, and their lifetimes, which would smooth peaks and dips, are left out.", "A reflectance is a flat surface's at normal incidence, and the colour is that of its mirror reflection in daylight. They and ε are means over polarisations. The film is free-standing and has that mean ε, and the sunlight is AM1.5G. The sphere is far smaller than the wavelength, and a value for a range is a mean over photon energy.", "The lowest plasmon is taken as the first energy at which ε₁ rises through zero with an ε₂ under 2, or under 5 if that zero is sharp. The strongest peak of energy loss can lie far higher. Over 8 eV ε₁ often grazes zero, so the plasmon can be many eV wide, and another zero could have counted. Its energy hasn't been tested against measurement."], "values": {"unscreened_plasma_energy_of_free_electrons_eV": 5.97, "least_unscreened_plasma_energy_over_polarisations_eV": 5.56, "polarisation_of_plasmon_and_onset": "none, as they are those of the mean ε", "lowest_plasmon_eV": 11.02, "interband_onset_eV": null, "reflectance_percent": {"450 nm": 58, "550 nm": 67, "633 nm": 70, "650 nm": 70}, "permittivity_at_633_nm": {"ε1": -8.3, "ε2": 15}, "interband_ε2": {"0.5 eV": 54, "0.75 eV": 65, "1 eV": 35, "1.25 eV": 18, "1.5 eV": 14, "2 eV": 15, "3 eV": 8.5, "5 eV": 5.2}, "plasmonic_quality_−ε1/ε2_at_633_nm": 0.56, "colour_CIELAB": {"L*": 86, "a*": -1, "b*": 8, "C*": 8}, "sunlight_absorbed_by_an_opaque_piece_percent": 29, "daylight_through_a_10_nm_film_percent": 31, "width_of_hyperbolic_range_eV": 0.0, "absorption_of_a_small_sphere_in_water_um2_per_um3": {"400 to 700 nm": 22, "700 to 1350 nm": 4.4}, "mean_interband_ε2_from_800_to_2500_nm": 36}, "structure": {"cell": {"a": 7.515, "c": 2.881}, "sites": [["Mg", "3f", 0.3002, 0, 0], ["Pd", "3g", 0.6183, 0, 0.5], ["Ag", "1b", 0, 0, 0.5], ["Zn", "2c", "1/3", "2/3", 0]], "relaxed_in": "r²SCAN", "starting_structure": "a calculated one from the Alexandria database"}, "ground_state": {"method": "r²SCAN", "program": "dft", "energy_above_hull_meV_per_atom": 104, "magnetic_order": "none"}, "notes_on_the_results": {"notes": ["The free electrons' plasma energy is 5.97 eV (6.2 across c and 5.6 along c). The mean ε₁ first rises through zero at 9.66 eV, but with an ε₂ of 2.1 that is too damped to count as a plasmon. With such a loss a zero counts only if its width is under a fifth of its energy, and this one's width is 9.33 eV. The lowest zero that is sharp, or has little loss, is the plasmon at 11.02 eV.", "The mean ε₂ of the transitions between bands is already over 1 at 0.3 eV, the lowest energy that is looked at, so no onset is given. A clear window, in which it stays under 1 just above the plasmon, is looked for only where the plasmon lies under 5 eV.", "At 633 nm, by axis, ε is −16 + 9.9i across c and 6.7 + 25i along c. Depending on the polarisation, it reflects 78% across c and 53% along c, a contrast of 25 points.", "The absorption of a small sphere of it in water has no strong, clear peak between 0.5 and 5 eV, but rises to 101 μm² per μm³ by 5 eV. The sphere's plasmon needs ε₁ near −3.5 and a small ε₂.", "From 1.29 eV to 2.08 eV, ε₁ is negative for one polarisation and positive for another, and that is the widest of several such stretches. But to count as hyperbolic it has to be larger in size than ε₂ in both, and no such range is 0.05 eV wide. Within that stretch it comes nearest at 1.72 eV, where ε is −22 + 12i across c and 9.1 + 17i along c."]}, "run_times": {"this_property": ["r²SCAN single point with independent-particle optics (9 atoms, 540 k-points, 124 bands, k·p interpolation between the k-points): 1.8 min on 4 vCPUs (Intel Xeon)."]}}